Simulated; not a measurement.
{"material": "amorphous Hf₂Si₂O₅N₂", "defect": "interstitial B", "method": "These results are calculated by density functional theory, in the hybrid HSE06 unless a key names another functional. The film is modelled by 6 periodic cells, with no surface, which were chosen from 12 for a low energy, a wide gap and few dangling bonds. First the learned potential PET-MAD-S 1.6 quenched them from the melt at about 70 K/ps, with springs to keep hot anions from pairing. r²SCAN then aged each by keeping whichever of over 100 local disturbances lowered it, and r²SCAN+rVV10 relaxed it to zero stress. Plain r²SCAN then relaxed its atoms once more. Each site is a random hollow of a cell. The film only relaxes about the defect, and isn't melted or annealed with it, so an impurity that was there during growth may be bonded otherwise. The search can move the defect by a bond or more, and to another place at each charge. Our plane-wave PAW DFT code relaxed each charge at fixed volume and spin, first in r²SCAN (500 eV) from distorted starts and from the neighbouring charges' structures, and then in HSE06 (450 eV) from the best of those, at Γ. Spin–orbit coupling and zero-point motion are left out. Charged cells have Kumagai and Oba's correction, and vertical levels that of Gake et al., both in our own code, with the film's dielectric constants from perturbation theory in r²SCAN, at Γ in one to three of its cells.", "known_error": "In our tests, mostly on vacancies, H and main-group guests in oxides and nitrides, a site's thermodynamic level in HSE06 moved by 0.05 eV in VASP at the same structures (root mean square), by 0.2 in a cell four times as large, and by 0.2 with 60% more starts, which moved a mean of six sites by 0.1. Most hardly moved, and a few by 1 eV or more. Those starts moved HSE06's vertical levels by 0.4 eV, and formation energies in both HSE06 and r²SCAN by 0.2, apart from two sites in Si₃N₄. Where we compared them, HSE06's gaps of such cells lay from about 1.5 eV under measured ones (SiO₂ and AlN) to about 1 over (Nb₂O₅), so whether a level near an edge is in a real film's gap isn't settled.", "check_against_measurements": "We found no measured level of an identified defect in an amorphous nitride. In HSE06, eleven vertical levels in amorphous oxides were 0.9 eV from measured absorption, photoemission and detrapping energies (root mean square), which misses our bar of 0.6, though an absorption also has the attraction that these leave out. The error in a change was 1.2 eV, against 2.1 for predicting none. HSE06's thermodynamic levels in two silicate glasses failed against redox potentials in melts: under 80% of pairs were in order, and changes were worse than predicting none. A melt compensates each charge and these cells don't, and the errors follow the defect's charge, by about 1 eV for each unit.", "definitions": "A level is the Fermi level at which two relaxed charges are equal in energy, whatever barrier lies between them. A vertical level keeps the atoms of its first charge, and has no attraction between electron and hole. Each method's edges are its own highest filled and lowest empty levels of the same cell with nothing added. They can be tail states, and they and the film's own traps can lie on the miscoordinated atoms that a fast quench leaves. U is the level at which a charge gains an electron less that at which it loses one. It is given only at sites where every carrier is on or beside the defect, and the spin on the B changes in both steps with no bond between anions made or broken, so its mean needn't be the difference of the mean levels. A carrier counts as spread if under about half of it lies in a sphere of 15 atoms' volume. So small a cell can't hold a shallow, hydrogen-like state. A state with no unpaired electron is spin-restricted. Each method has its own state of each charge, which is the lowest that it found, except that one with a spread carrier has to be 0.7 eV lower to count, and one with a carrier trapped elsewhere 0.5 eV. Charges that weren't tried can be lower, as the film itself can trap further carriers. A bond is any contact within 0.45 Å of the covalent radii's sum that no third atom bridges at over 80°. Formation energies have the Fermi level at the method's own valence edge, and exchange atoms with α-rhombohedral B. They leave out what the glass itself gained, where undoing the defect shows a gain. If the B held all the change, its formal valence would be the charge.", "charges_tried": ["+3", "+2", "+1"], "sites": 6, "levels": [{"charges": "+3/+2", "above_valence_edge_in_hse06_ev": {"mean": 2.92, "standard_deviation": 0.43, "sites": 6}, "below_conduction_edge_in_hse06_ev": {"mean": 1.46, "standard_deviation": 0.58, "sites": 6}, "above_valence_edge_by_site_in_hse06_ev": [2.8, 3.13, 3.24, 3.43, 2.24, 2.68], "above_valence_edge_where_all_carriers_are_on_or_beside_the_defect_in_hse06_ev": {"mean": 2.95, "standard_deviation": 0.48, "sites": 5}, "above_valence_edge_in_r2scan_ev": {"mean": 2.17, "standard_deviation": 0.43, "sites": 6}, "notes_on_hse06": ["At 1 of the 6 sites a carrier lies mainly on the film's atoms beyond the defect's first neighbours at charge +2, in a trap that the film has anyway or that the defect made."]}, {"charges": "+2/+1", "above_valence_edge_in_hse06_ev": {"mean": 1.86, "standard_deviation": 0.52, "sites": 6}, "below_conduction_edge_in_hse06_ev": {"mean": 2.52, "standard_deviation": 0.59, "sites": 6}, "above_valence_edge_by_site_in_hse06_ev": [2.4, 2.52, 1.96, 1.44, 1.27, 1.57], "above_valence_edge_where_all_carriers_are_on_or_beside_the_defect_in_hse06_ev": {"mean": 1.75, "standard_deviation": 0.5, "sites": 5}, "above_valence_edge_in_r2scan_ev": {"mean": 1.31, "standard_deviation": 0.52, "sites": 6}, "notes_on_hse06": ["At 1 of the 6 sites a carrier lies mainly on the film's atoms beyond the defect's first neighbours at charge +2, in a trap that the film has anyway or that the defect made."]}, {"charges": "+3/+1", "above_valence_edge_in_hse06_ev": {"mean": 2.39, "standard_deviation": 0.39, "sites": 6}, "below_conduction_edge_in_hse06_ev": {"mean": 1.99, "standard_deviation": 0.51, "sites": 6}, "above_valence_edge_by_site_in_hse06_ev": [2.6, 2.83, 2.6, 2.44, 1.76, 2.12], "above_valence_edge_in_r2scan_ev": {"mean": 1.74, "standard_deviation": 0.37, "sites": 6}}], "vertical_levels": [{"from_charge": "+2", "to_charge": "+3", "above_valence_edge_in_hse06_ev": {"mean": 0.5, "standard_deviation": 0.88, "sites": 5}, "below_conduction_edge_in_hse06_ev": {"mean": 3.84, "standard_deviation": 0.99, "sites": 5}, "above_valence_edge_by_site_in_hse06_ev": [null, 0.19, 0.48, 1.72, -0.7, 0.79], "notes_on_hse06": ["At 1 of the 6 sites there is no value, as a carrier lay away from the defect, the orbital nearest the gap wasn't the defect's, the changed state wasn't found on it, or a calculation failed. The mean leaves such sites out.", "At 1 of the 6 sites it lies within the valence band."]}, {"from_charge": "+2", "to_charge": "+1", "above_valence_edge_in_hse06_ev": {"mean": 3.71, "standard_deviation": 0.31, "sites": 4}, "below_conduction_edge_in_hse06_ev": {"mean": 0.64, "standard_deviation": 0.51, "sites": 4}, "above_valence_edge_by_site_in_hse06_ev": [null, 3.94, 3.86, null, 3.24, 3.78], "notes_on_hse06": ["At 2 of the 6 sites there is no value, as a carrier lay away from the defect, the orbital nearest the gap wasn't the defect's, the changed state wasn't found on it, or a calculation failed. The mean leaves such sites out."]}, {"from_charge": "+1", "to_charge": "+2", "above_valence_edge_in_hse06_ev": {"mean": 0.09, "standard_deviation": 0.8, "sites": 3}, "below_conduction_edge_in_hse06_ev": {"mean": 4.18, "standard_deviation": 0.87, "sites": 3}, "above_valence_edge_by_site_in_hse06_ev": [null, 1.0, -0.45, -0.3, null, null], "notes_on_hse06": ["At 3 of the 6 sites there is no value, as a carrier lay away from the defect, the orbital nearest the gap wasn't the defect's, the changed state wasn't found on it, or a calculation failed. The mean leaves such sites out.", "At 2 of the 6 sites it lies within the valence band."]}], "u_by_charge_in_hse06_ev": {"+2": {"mean": -1.19, "standard_deviation": 0.51, "sites": 5}}, "states_in_hse06": [{"charge": "+3", "sites_where_it_is_the_lowest_of_the_charges_tried_somewhere_in_the_gap": 6, "sites_by_unpaired_electrons": {"0": 6}, "bonds_of_the_added_B": {"O": {"mean_number": 2.2, "mean_length_angstrom": 1.4}, "N": {"mean_number": 1.0, "mean_length_angstrom": 1.48}}, "formation_energy_in_r2scan_ev": {"mean": -3.6, "standard_deviation": 0.75, "sites": 6}}, {"charge": "+2", "sites_by_where_its_carriers_lie": {"on or beside the defect": 5, "some trapped elsewhere in the film": 1}, "sites_where_it_is_the_lowest_of_the_charges_tried_somewhere_in_the_gap": 0, "sites_by_unpaired_electrons": {"1": 6}, "sites_by_element_with_most_spin": {"B": 5, "Hf": 1}, "the_guests_spin_and_bonds_are_of": "the 5 of these sites with no carrier elsewhere", "spin_on_the_added_B_where_the_state_has_unpaired_electrons": {"mean": 0.51, "standard_deviation": 0.1, "sites": 5}, "bonds_of_the_added_B": {"O": {"mean_number": 1.8, "mean_length_angstrom": 1.42}, "N": {"mean_number": 0.8, "mean_length_angstrom": 1.47}, "Hf": {"mean_number": 0.6, "mean_length_angstrom": 2.68}}, "formation_energy_in_r2scan_ev": {"mean": -1.44, "standard_deviation": 0.59, "sites": 6}}, {"charge": "+1", "sites_by_where_its_carriers_lie": {"on or beside the defect": 6}, "sites_where_it_is_the_lowest_of_the_charges_tried_somewhere_in_the_gap": 6, "sites_by_unpaired_electrons": {"0": 6}, "bonds_of_the_added_B": {"O": {"mean_number": 1.3, "mean_length_angstrom": 1.41}, "Si": {"mean_number": 0.8, "mean_length_angstrom": 1.97}, "N": {"mean_number": 0.8, "mean_length_angstrom": 1.48}, "Hf": {"mean_number": 0.2, "mean_length_angstrom": 2.37}}, "formation_energy_in_r2scan_ev": {"mean": -0.13, "standard_deviation": 0.4, "sites": 6}}], "film": {"cells": 6, "atoms_in_a_cell": {"Hf": 20, "N": 20, "O": 50, "Si": 20}, "atoms_of_all_its_cells_by_number_of_bonds_in_r2scan": {"Hf": {"4": 2, "5": 24, "6": 61, "7": 29, "8": 3, "9": 1}, "N": {"3": 69, "4": 50, "5": 1}, "O": {"2": 114, "3": 172, "4": 14}, "Si": {"4": 116, "5": 4}}, "density_in_r2scan_rvv10_g_per_cm3": 6.23, "static_dielectric_constant_in_r2scan": 11.96, "electronic_dielectric_constant_in_r2scan": 3.82, "gap_in_hse06_ev": 4.39, "gap_in_r2scan_ev": 3.43, "cells_found_to_trap_one_hole_stably_with_nothing_added_in_hse06": "6 of 6", "level_of_that_hole_above_valence_edge_in_hse06_ev": {"mean": 0.72, "standard_deviation": 0.17, "sites": 6}, "cells_found_to_trap_one_electron_stably_with_nothing_added_in_hse06": "6 of 6", "level_of_that_electron_above_valence_edge_in_hse06_ev": {"mean": 3.81, "standard_deviation": 0.25, "sites": 6}}, "run_times": ["a batch of r²SCAN relaxations in our DFT code, 125 runs (110 to 111 atoms): 11 to 830 s each on 16 vCPUs (AMD EPYC, Intel Xeon).", "a batch of HSE06 relaxations in our DFT code, 34 runs (110 to 111 atoms): 49 to 471 s each on 16 vCPUs (AMD EPYC).", "a batch of HSE06 single points in our DFT code, 5 runs (111 atoms): 109 to 239 s each on 16 vCPUs (AMD EPYC)."]}